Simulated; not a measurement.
{"formula": "InCr5S8", "space_group": "C2/m", "property": "refractive index and optical absorption", "method": {"name": "r²SCAN by independent particles, moved to HSE06's gap, without excitons, local fields, phonons or spin–orbit coupling", "program": "dft", "known_error": "We have no test on magnets, and in our tests on 54 other crystals with direct gaps over 1.2 eV, it missed the refractive index measured below the gap by 3% on average."}, "notes": ["In a magnet one shift for all transitions is crude, and those within an ion's own shell, which colour many such crystals, are missing.", "Spin–orbit coupling, which is left out, may change the gap and this spectrum.", "HSE06 can open a false gap in a magnetic chalcogenide, pnictide or intermetallic compound of V, Cr, Fe, Co or Ni that is really a metal, or make a real gap far too wide: in one of our tests three times the measured one.", "The onsets share the error of HSE06's gap. In our tests on 44 magnetic insulators of 3d metals, HSE06 missed the measured gap, mostly an edge of absorption, by 0.7 eV on average, and was usually too wide.", "The remaining notes are on the crystal's structure and ground state.", "r²SCAN can choose the wrong magnetic order, or give one to a crystal that really has none."], "caution": "The crystal's structure or ground state is in some doubt; see the notes after the results.", "values": {"refractive_index_at_long_wavelengths": 3.04, "electronic_permittivity": 9.26, "refractive_index_at_589_nm": 3.54, "refractive_index_at_589_nm_by_polarisation": {"at 21° from a": 3.4, "at 35° from c": 3.56, "along b": 3.66}, "birefringence_at_long_wavelengths": 0.165, "birefringence_at_589_nm": 0.263, "abbe_number": null, "onset_of_direct_absorption_at_1_per_μm_eV": 2.36, "onset_above_band_gap_eV": 0.59, "onset_of_direct_absorption_at_10_per_μm_eV": 2.52, "direct_absorption_at_589_nm_per_μm": 0, "efficiency_of_an_ideal_solar_cell_0.5_μm_thick_by_direct_absorption_percent": 11.5}, "structure": {"cell": {"a": 17.769, "b": 3.471, "c": 8.653, "beta": 104.81}, "sites": [["In", "2a", 0, 0, 0], ["Cr", "2d", 0, 0.5, 0.5], ["Cr", "4i", 0.1569, 0, 0.4787], ["Cr", "4i", 0.205, 0, 0.8325], ["S", "4i", 0.0744, 0, 0.6553], ["S", "4i", 0.2618, 0, 0.3453], ["S", "4i", 0.3294, 0, 0.013], ["S", "4i", 0.4147, 0, 0.6758]], "relaxed_in": "r²SCAN", "starting_structure": "a guess, made by putting other elements into another crystal's structure, and relaxing or resizing it with learned potentials"}, "ground_state": {"method": "r²SCAN", "program": "dft", "energy_above_hull_meV_per_atom": 0, "magnetic_order": "antiferromagnetic"}, "notes_on_the_results": {"notes": ["Every transition is moved up by 0.93 eV, which makes the least direct gap 2.22 eV, as in HSE06. The band gap in HSE06 is 1.77 eV, and without phonons nothing is absorbed between the two.", "The transition across r²SCAN's least direct gap is weak: its Kane energy 2|p|²/m is 0.04 eV, as a mean over polarisations. The first transition at that point whose mean Kane energy is 1 eV or more lies 0.92 eV higher.", "Some polarisation reaches 1 per μm at 2.29 eV, and at 2.46 eV all of them do, a spread of 0.18 eV. The first polarisation lies along b and the last at 31° from a, 90° apart.", "Up to 9 eV, the mean ε₂, smoothed, has a peak of 12 at 4.9 eV.", "The mean index rises by 0.7727 from 656 to 486 nm, for an Abbe number of 3.3, which doesn't count, since the crystal absorbs at or near those wavelengths.", "Sunlight (AM1.5G) offers 20.5 mA/cm² above the band gap of 1.77 eV, of which a film 500 nm thick on a mirror, with no reflection at its front, absorbs 8.6 by direct transitions. With only the radiative loss of a perfect absorber with that gap, a film's efficiency would be 11.5%. With so indirect a gap a real film also absorbs with a phonon's help, as silicon does, and could be far more efficient.", "The remaining notes are on the crystal's structure and ground state.", "Against the structure on which the magnetic orders were first compared, the lowest one's relaxation strains the crystal by up to 1.5% and shifts atoms by up to 0.10 Å.", "Without a U, the gap in r²SCAN of a compound with moments on an open d shell can be several times too narrow."]}, "run_times": {"this_property": ["HSE06 single point with band energies (28 atoms, 24 k-points, bands at 7 k-points, spin-polarised): 86 s on 32 vCPUs (AMD EPYC).", "r²SCAN single point with independent-particle optics, 2 runs (28 atoms, 96 k-points, spin-polarised): 2.2 min (1 k-point for the optics, 89 empty bands) and 71 min (152 empty bands) on 16 vCPUs (AMD EPYC).", "Together these used 20 vCPU-hours."]}}